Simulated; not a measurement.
{"formula": "CaYAuTe3", "space_group": "P2_1/m", "property": "lattice thermal conductivity", "of": {"temperature_K": 300}, "method": {"name": "the phonons' Boltzmann equation with three-phonon, four-phonon and isotope scattering, and wave-like tunnelling between branches, on forces from r²SCAN+rVV10", "program": "The DFT code, phono3py 4.13 and FourPhonon 1.3, with our own scripts for the force constants", "known_error": "In our tests near 300 K, some in PBEsol, crystals that were too anharmonic for this method or had imaginary modes came out at 0.3 to 4 times the measured value."}, "notes": ["The crystal is taken as perfectly ordered, and any mixing of its elements on one kind of site, as in a solid solution, would usually lower the conductivity, and greatly if their masses differ widely.", "An element's sites are numbered in the order in which the structure lists them.", "Wavevectors q are in the reciprocal axes of the conventional cell.", "The values leave out spin–orbit coupling.", "The remaining notes are on the crystal's structure and ground state.", "Without spin–orbit coupling, a narrow gap in r²SCAN+rVV10 of a compound of Sb, Te, Hg or Tl can be too wide as well as too narrow."], "caution": "Some of these results are doubtful; see the notes after them.", "values": {"conductivity_W_per_m_K": null}, "structure": {"cell": {"a": 8.352, "b": 4.255, "c": 10.148, "beta": 103.1}, "sites": [["Ca", "2e", 0.209, 0.25, 0.2808], ["Y", "2e", 0.6814, 0.25, 0.1737], ["Au", "2e", 0.0927, 0.25, 0.586], ["Te", "2e", 0.0659, 0.25, 0.8524], ["Te", "2e", 0.5881, 0.25, 0.8557], ["Te", "2e", 0.7128, 0.25, 0.4776]], "relaxed_in": "r²SCAN+rVV10", "starting_structure": "a calculated one from the Open Quantum Materials Database"}, "ground_state": {"method": "r²SCAN+rVV10", "program": "dft", "energy_above_hull_meV_per_atom": 32, "magnetic_order": "none"}, "notes_on_the_results": {"notes": ["The conductivity isn't settled, since at 300 K the calculated widths of its phonons are on average 29.2% of their frequencies, counting none as over 100%, and we trust this perturbation theory only up to 8%. Without four-phonon scattering, whose calculated rates are unsure once they are so high, the mean width would be 16.7%. The fitted force constants give no imaginary phonon.", "The solution itself came to 0.33 W/(m K), as a mean over directions. That and the figures below may be far off, and count as no values. In our tests, crystals that were too anharmonic mostly came out at 0.4 to 0.9 times their measured conductivities, but CuI at 4 times. The force constants were fitted to the forces in 118 randomly displaced supercells, with Born charges found by perturbation theory with r²SCAN.", "By direction, the solution came to 0.29 W/(m K) along a, 0.46 along b and 0.25 along c.", "The heat capacity is 1.38 MJ/(m³ K). In displacements as large as classical thermal motion's, the cubic forces are 23% of the harmonic ones. The strongest bonds set that figure, which says little of a loosely held atom. Over all the modes, most of which carry little heat, the phonons' widths are on average 29.2% of their frequencies, and would be 16.7% without four-phonon scattering. Four-phonon collisions make 33% of the scattering of those that carry the heat.", "Half of the heat is carried by phonons below 80 cm⁻¹, and nine tenths below 182, in a spectrum that reaches 203. Half is carried by free paths of over 0.81 nm, in modes that hold 7.5% of the heat capacity. Half is carried by phonons that are faster than 1.1 km/s, and half by those that live longer than 0.82 ps. These medians follow whichever modes still carry the heat, so more scattering can raise them.", "By frequency, in steps of 20 cm⁻¹ from zero, the shares of the heat are 17, 5, 12, 16, 5, 4, 7, 10, 13 and 11%. By branch, counted from the lowest at each wavevector, the first 6 carry 10, 6, 4, 1, 1 and 2%, and the other 30 together 77%.", "These are the 8 modes with the largest shares of the heat on this mesh of 735 wavevectors, each with its number of equivalent wavevectors, its frequency, speed and lifetime, and their joint share: branch 1 at q = (0, 0, 1/7), ×2, 7 cm⁻¹, 1.5 km/s, 44 ps, 3.7%; branch 1 at q = (1/7, 0, 0), ×2, 9 cm⁻¹, 1.5 km/s, 23 ps, 2.6%; branch 1 at q = (1/7, 0, −1/7), ×2, 9 cm⁻¹, 1.1 km/s, 21 ps, 1.2%; branch 3 at q = (0, 0, 1/7), ×2, 15 cm⁻¹, 2.9 km/s, 3.0 ps, 1.0%; branch 1 at q = (1/7, 1/15, 0), ×4, 12 cm⁻¹, 1.4 km/s, 4.0 ps, 0.6%; branch 1 at q = (0, 1/15, 1/7), ×4, 12 cm⁻¹, 1.6 km/s, 2.7 ps, 0.5%; branch 1 at q = (0, 1/15, 0), ×2, 8 cm⁻¹, 1.6 km/s, 4.4 ps, 0.5%; branch 3 at q = (1/7, 0, 0), ×2, 15 cm⁻¹, 1.9 km/s, 2.1 ps, 0.4%. The modes nearest Γ also stand for the longer waves that the mesh misses, so their shares, and those of the lowest frequencies, depend on the mesh. The four-phonon rates are sampled at random, so the lifetime and share of a mode that is scattered mostly that way can be far off.", "It would be 40% higher without four-phonon scattering, the same with one isotope of each element, and 1% higher by relaxation times. Tunnelling between modes gives 61% of it, or 0.20 W/(m K), which is left out of the shares of the heat above. In grains of 100 nm, whose walls scatter every phonon, it is 0.33 W/(m K), or 100% as much. That includes 0.20 W/(m K) of tunnelling, which was calculated again with the walls' scattering added to the modes' widths. Of the heat in those grains, tunnelling aside, half is carried below 83 cm⁻¹ and nine tenths below 182, and the lowest three branches carry 17%. With tunnelling, the conductivity within such a grain is 0.29 W/(m K) along a, 0.45 along b and 0.24 along c. Tunnelling isn't calculated again for the mean values without four-phonon scattering and with one isotope of each element, but is held at 0.20 W/(m K).", "By the fitted force constants, the lowest optical mode at Γ is 18 cm⁻¹, moving the atoms mostly along b, with 67% of its kinetic energy on Au and 23% on Te (13% on Te1 and 10% on Te2); and the lowest mode of the waves that double the cell, at q = (0, 1/2, 0), is 11 cm⁻¹, with 90% of its kinetic energy on Au. Under 40 cm⁻¹ the fit can be off by tens of cm⁻¹, and can hide a weak instability. A mode can be low because its atoms are heavy, so these shares needn't show which atom is held most loosely.", "At 300 K its phonons are strongly damped. Heat then also shifts their frequencies, which is left out, and can change the value by a third or more.", "A separate calculation of its harmonic spectrum, by frozen waves, found no imaginary mode at its own wavevectors."]}, "run_times": {"this_property": ["Drawing of randomly displaced supercells: 2 s on 4 vCPUs (AMD EPYC).", "r²SCAN+rVV10 single point, 122 runs: from 21 s (36 atoms, 18 k-points) to 2.1 min (60 atoms, 32 k-points) on 16 vCPUs (AMD EPYC), summing to 91 min.", "r²SCAN DFPT permittivity and Born charges with their ground state (12 atoms, 120 k-points, further k-points of its own for the field's response): 2.7 min on 16 vCPUs (AMD EPYC).", "phono3py and FourPhonon, phonon Boltzmann transport with three-phonon scattering and randomly sampled four-phonon processes, after a fit of force constants to given forces (12 atoms, 735 three-phonon q-points): 5.0 min on 16 vCPUs (Intel Xeon).", "Together these used 26 vCPU-hours."]}}